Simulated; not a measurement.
{"formula": "BiCoPdO6", "space_group": "P-31c", "property": "plasma frequency and Fermi velocity", "method": {"name": "r²SCAN+U (U = 2.3 eV on Co)", "program": "The DFT code and BoltzTraP2 26.3.1", "known_error": "In our tests on 28 metals, its plasma frequencies missed the measured ones by 13% in the median and were mostly too high, most of all in the magnets Fe and FeSn, at 1.7 and 2.6 times the measured."}, "notes": ["BoltzTraP2 interpolated the bands from 330 irreducible k-points. The sums over the Fermi surface are at 300 K, without spin–orbit coupling. The plasma frequency is Drude's, unscreened. All electrons are taken to have one mean free path λ, which isn't calculated. Correlations that make electrons heavier are left out."], "caution": "Some of these results are doubtful; see the notes after them.", "values": {"plasma_frequency_eV": 0.64, "rms_fermi_velocity_1e5_m_per_s": 1.51, "resistivity_times_mean_free_path_1e-16_ohm_m2": 255, "lowest_plasma_frequency_eV": 0.56, "highest_plasma_frequency_eV": 0.78, "resistivity_times_mean_free_path_along_best_axis_1e-16_ohm_m2": 200, "resistivity_times_mean_free_path_along_worst_axis_1e-16_ohm_m2": 295}, "structure": {"cell": {"a": 5.015, "c": 9.046}, "sites": [["Bi", "2b", 0, 0, 0], ["Co", "2c", "1/3", "2/3", 0.25], ["Pd", "2d", "2/3", "1/3", 0.25], ["O", "12i", 0.0129, 0.3681, 0.132]], "relaxed_in": "r²SCAN+U (U = 2.3 eV on Co)", "starting_structure": "a calculated one from the Alexandria database"}, "ground_state": {"method": "r²SCAN+U", "program": "dft", "energy_above_hull_meV_per_atom": 73, "magnetic_order": "none"}, "notes_on_the_results": {"notes": ["The plasma frequency is 0.56 eV in the ab plane and 0.78 along c, with a root mean square of 0.64. On their own k-mesh, these sums have 0.075 states per eV and atom at the Fermi level.", "The resistivity times λ is 295 × 10⁻¹⁶ Ω m² in the ab plane and 200 along c, with a harmonic mean of 255.", "In this method it has few carriers, whose number rests on a slight overlap of the bands, so these figures are only rough.", "The remaining notes are on the crystal's structure and ground state.", "The crystal comes out as a metal with its U, which suits insulators: a U favours moments, and an order of charges or orbitals that would open a gap can be missed.", "Spin–orbit coupling takes the ground state's density of states at the Fermi level from 0.10 to 0.13 per eV per atom."]}, "run_times": {"this_property": ["r²SCAN+U single point with band energies, 5 runs (18 atoms, 600 k-points): from 11 s (bands at 50 k-points) to 34 s (bands at 320 k-points) on 16 vCPUs, summing to 1.7 min.", "BoltzTraP2, band interpolation and Boltzmann transport, 3 runs (18 atoms, 5 bands): from 3 s (330 irreducible k-points) to 4 s (140 irreducible k-points) on 4 vCPUs (Intel Xeon), summing to 11 s.", "Together these used 28 vCPU-minutes."]}}